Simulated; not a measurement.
{"material": "amorphous Zr₀.₆Si₀.₄O₁.₄₅N₀.₃₆ on 4H-SiC", "family": "amorphous insulators on GaN and silicon carbide", "design": {"channel": "4H-SiC", "host": "Zr", "guest": "Si", "share": 0.4, "nitrogen": 0.2}, "what": "one periodic stack of amorphous Zr₀.₆Si₀.₄O₁.₄₅N₀.₃₆ and 4H-SiC(0001), with two interfaces", "formula": "Zr21C120H24N14O61Si134", "method": "Quenched from the melt with the learned potential PET-MAD, and partly relaxed in r²SCAN with the channel's inner planes held. The barriers use this stack's line-up, HSE06 edges for the channel, and dielectric-dependent PBE0 edges for the vibrating glass. The channel is two mirrored halves, whose backs are capped with hydrogen and face each other across a gap.", "check_against_measurements": {"summary": "Barriers for holes were compared with 18 photoemission values from three groups, mostly of simple oxides on GaN. A change of insulator within one group's values was 0.63 eV off, against 1.03 eV for predicting no change, but among the metal oxides alone it was hardly better than predicting no change. Barriers for electrons failed the same check (1.6 eV off, no better than no change), and oxynitrides, the interface's own dipole and the other properties are unchecked.", "properties": {"barrier for holes": {"bar": "missed, with an error in a change of 0.63 eV, where 0.5 was allowed and predicting no change gives 1.03", "least_change_taken_as_resolved": "0.65 eV"}}, "failed": {"barrier for electrons": "an error in a change of 1.63 eV, against a bar of 0.50 and 1.60 for predicting no change"}}, "known_limit": "Against 12 measured cases on GaN and SiC, ten of this method's conduction edges were within about 0.8 eV, as often high as low. MgO's was about 3 eV too low, and that of an oxide of Al and Ti 1.5 eV too high. So a change in the barrier for electrons between insulators was no better than predicting none.", "caveats": ["By our own rule, a cell is partly crystallised if its cations' strongest Bragg peak is over half a perfect crystal's. Glassy ones have 0.15 to 0.4 of it, and some lie between.", "The hybrid's gaps of these glasses can miss those of real films by about 2 eV either way. Silica's is 9.9 eV against a measured 8.9 (Afanas'ev and Stesmans, 2000), and MgO's barriers on GaN are 2.3 eV for holes and 0.1 for electrons, against a measured 1.2 and 2.8 (Supardan and colleagues, 2019)."], "quench_ps": 13.8, "partly_crystallised": false, "strongest_bragg_peak_of_the_cations": 0.211, "barriers_ev": {"electrons": 1.06, "holes": 1.21}, "r2scan_gap_at_one_k_point_ev": 1.532, "largest_force_left_ev_angstrom": 0.053, "structure_from_learned_potential": {"lattice_angstrom": [[9.228, 5.328, 0.0], [-9.228, 5.328, 0.0], [0.0, 0.0, 44.639]], "sites_fractional": [["Si", 0.0016, 0.5036, 0.6134], ["Si", 0.1663, 0.8384, 0.6107], ["Si", 0.0028, 0.0054, 0.6135], ["Si", 0.1709, 0.3419, 0.6164], ["Si", 0.3362, 0.6785, 0.6153], ["Si", 0.336, 0.1723, 0.606], ["Si", 0.5048, 0.5125, 0.6167], ["Si", 0.6688, 0.8403, 0.6142], ["Si", 0.4993, 0.0042, 0.6132], ["Si", 0.675, 0.3449, 0.6136], ["Si", 0.8385, 0.6762, 0.6149], ["Si", 0.8283, 0.1725, 0.6167], ["C", 0.1687, 0.6725, 0.5994], ["C", 0.3333, 0.0042, 0.598], ["C", 0.1687, 0.1735, 0.6001], ["C", 0.3366, 0.509, 0.6013], ["C", 0.5022, 0.8395, 0.5993], ["C", 0.5032, 0.3419, 0.601], ["C", 0.6702, 0.6728, 0.6003], ["C", 0.8364, 0.0081, 0.6013], ["C", 0.6655, 0.1731, 0.5998], ["C", 0.8374, 0.509, 0.5994], ["C", 0.0016, 0.8398, 0.5985], ["C", 0.0003, 0.3345, 0.6008], ["Si", 0.1671, 0.667, 0.5573], ["Si", 0.3333, 0.0001, 0.5559], ["Si", 0.166, 0.1679, 0.5569], ["Si", 0.3341, 0.5025, 0.5586], ["Si", 0.5004, 0.8337, 0.5576], ["Si", 0.5012, 0.3357, 0.5572], ["Si", 0.6668, 0.6677, 0.5581], ["Si", 0.8335, 0.0016, 0.5583], ["Si", 0.6673, 0.1678, 0.5578], ["Si", 0.8342, 0.5015, 0.5575], ["Si", 0.9992, 0.8334, 0.5569], ["Si", 0.9998, 0.333, 0.5584], ["C", 0.1667, 0.5, 0.5435], ["C", 0.3333, 0.8333, 0.5435], ["C", 0.1667, 1.0, 0.5435], ["C", 0.3333, 0.3333, 0.5435], ["C", 0.5, 0.6667, 0.5435], ["C", 0.5, 0.1667, 0.5435], ["C", 0.6667, 0.5, 0.5435], ["C", 0.8333, 0.8333, 0.5435], ["C", 0.6667, 1.0, 0.5435], ["C", 0.8333, 0.3333, 0.5435], ["C", 0.0, 0.6667, 0.5435], ["C", 0.0, 0.1667, 0.5435], ["Si", 0.1667, 0.5, 0.5011], ["Si", 0.3333, 0.8333, 0.5011], ["Si", 0.1667, 1.0, 0.5011], ["Si", 0.3333, 0.3333, 0.5011], ["Si", 0.5, 0.6667, 0.5011], ["Si", 0.5, 0.1667, 0.5011], ["Si", 0.6667, 0.5, 0.5011], ["Si", 0.8333, 0.8333, 0.5011], ["Si", 0.6667, 1.0, 0.5011], ["Si", 0.8333, 0.3333, 0.5011], ["Si", 0.0, 0.6667, 0.5011], ["Si", 0.0, 0.1667, 0.5011], ["C", 0.1667, 0.6667, 0.487], ["C", 0.3333, 0.0, 0.487], ["C", 0.1667, 0.1667, 0.487], ["C", 0.3333, 0.5, 0.487], ["C", 0.5, 0.8333, 0.487], ["C", 0.5, 0.3333, 0.487], ["C", 0.6667, 0.6667, 0.487], ["C", 0.8333, 0.0, 0.487], ["C", 0.6667, 0.1667, 0.487], ["C", 0.8333, 0.5, 0.487], ["C", 0.0, 0.8333, 0.487], ["C", 0.0, 0.3333, 0.487], ["Si", 0.1667, 0.6667, 0.4447], ["Si", 0.3333, 0.0, 0.4447], ["Si", 0.1667, 0.1667, 0.4447], ["Si", 0.3333, 0.5, 0.4447], ["Si", 0.5, 0.8333, 0.4447], ["Si", 0.5, 0.3333, 0.4447], ["Si", 0.6667, 0.6667, 0.4447], ["Si", 0.8333, 0.0, 0.4447], ["Si", 0.6667, 0.1667, 0.4447], ["Si", 0.8333, 0.5, 0.4447], ["Si", 0.0, 0.8333, 0.4447], ["Si", 0.0, 0.3333, 0.4447], ["C", 1.0, 0.5, 0.4307], ["C", 0.1667, 0.8333, 0.4307], ["C", 0.0, 0.0, 0.4307], ["C", 0.1667, 0.3333, 0.4307], ["C", 0.3333, 0.6667, 0.4307], ["C", 0.3333, 0.1667, 0.4307], ["C", 0.5, 0.5, 0.4307], ["C", 0.6667, 0.8333, 0.4307], ["C", 0.5, 1.0, 0.4307], ["C", 0.6667, 0.3333, 0.4307], ["C", 0.8333, 0.6667, 0.4307], ["C", 0.8333, 0.1667, 0.4307], ["Si", 1.0, 0.5, 0.3883], ["Si", 0.1667, 0.8333, 0.3883], ["Si", 0.0, 0.0, 0.3883], ["Si", 0.1667, 0.3333, 0.3883], ["Si", 0.3333, 0.6667, 0.3883], ["Si", 0.3333, 0.1667, 0.3883], ["Si", 0.5, 0.5, 0.3883], ["Si", 0.6667, 0.8333, 0.3883], ["Si", 0.5, 1.0, 0.3883], ["Si", 0.6667, 0.3333, 0.3883], ["Si", 0.8333, 0.6667, 0.3883], ["Si", 0.8333, 0.1667, 0.3883], ["C", 0.1667, 0.6667, 0.3742], ["C", 0.3333, 0.0, 0.3742], ["C", 0.1667, 0.1667, 0.3742], ["C", 0.3333, 0.5, 0.3742], ["C", 0.5, 0.8333, 0.3742], ["C", 0.5, 0.3333, 0.3742], ["C", 0.6667, 0.6667, 0.3742], ["C", 0.8333, 0.0, 0.3742], ["C", 0.6667, 0.1667, 0.3742], ["C", 0.8333, 0.5, 0.3742], ["C", 0.0, 0.8333, 0.3742], ["C", 0.0, 0.3333, 0.3742], ["H", 0.1667, 0.6667, 0.3502], ["H", 0.3333, 0.0, 0.3502], ["H", 0.1667, 0.1667, 0.3502], ["H", 0.3333, 0.5, 0.3502], ["H", 0.5, 0.8333, 0.3502], ["H", 0.5, 0.3333, 0.3502], ["H", 0.6667, 0.6667, 0.3502], ["H", 0.8333, 0.0, 0.3502], ["H", 0.6667, 0.1667, 0.3502], ["H", 0.8333, 0.5, 0.3502], ["H", 0.0, 0.8333, 0.3502], ["H", 0.0, 0.3333, 0.3502], ["Si", 0.0019, 0.5004, 0.9998], ["Si", 0.1563, 0.8268, 0.9986], ["Si", 0.0032, 0.0029, 0.9997], ["Si", 0.1727, 0.3344, 0.0033], ["Si", 0.3309, 0.6646, 0.0], ["Si", 0.3338, 0.1618, 0.0002], ["Si", 0.4982, 0.5002, 0.9999], ["Si", 0.6663, 0.8448, 0.996], ["Si", 0.4922, 0.9934, 1.0], ["Si", 0.6643, 0.3329, 0.0002], ["Si", 0.8249, 0.6626, 0.0008], ["Si", 0.8413, 0.17, 0.0006], ["C", 0.1656, 0.6664, 0.0139], ["C", 0.327, 0.9937, 0.014], ["C", 0.168, 0.1653, 0.0149], ["C", 0.3355, 0.5026, 0.0153], ["C", 0.4981, 0.8316, 0.0136], ["C", 0.4997, 0.333, 0.0149], ["C", 0.6628, 0.6716, 0.0126], ["C", 0.8348, 0.0007, 0.0135], ["C", 0.6662, 0.1647, 0.0121], ["C", 0.833, 0.4986, 0.0138], ["C", 0.9939, 0.8316, 0.0136], ["C", 0.0038, 0.3357, 0.0147], ["Si", 0.1667, 0.6671, 0.0562], ["Si", 0.3319, 0.9985, 0.0562], ["Si", 0.1668, 0.166, 0.0568], ["Si", 0.3344, 0.501, 0.057], ["Si", 0.4999, 0.8327, 0.056], ["Si", 0.5001, 0.3334, 0.0565], ["Si", 0.6657, 0.6683, 0.0556], ["Si", 0.8332, 0.9992, 0.056], ["Si", 0.6663, 0.1662, 0.0558], ["Si", 0.8333, 0.4998, 0.0563], ["Si", 0.9989, 0.8332, 0.0561], ["Si", 0.0005, 0.3338, 0.0568], ["C", 0.1667, 0.5, 0.0704], ["C", 0.3333, 0.8333, 0.0704], ["C", 0.1667, 1.0, 0.0704], ["C", 0.3333, 0.3333, 0.0704], ["C", 0.5, 0.6667, 0.0704], ["C", 0.5, 0.1667, 0.0704], ["C", 0.6667, 0.5, 0.0704], ["C", 0.8333, 0.8333, 0.0704], ["C", 0.6667, 1.0, 0.0704], ["C", 0.8333, 0.3333, 0.0704], ["C", 0.0, 0.6667, 0.0704], ["C", 0.0, 0.1667, 0.0704], ["Si", 0.1667, 0.5, 0.1128], ["Si", 0.3333, 0.8333, 0.1128], ["Si", 0.1667, 1.0, 0.1128], ["Si", 0.3333, 0.3333, 0.1128], ["Si", 0.5, 0.6667, 0.1128], ["Si", 0.5, 0.1667, 0.1128], ["Si", 0.6667, 0.5, 0.1128], ["Si", 0.8333, 0.8333, 0.1128], ["Si", 0.6667, 1.0, 0.1128], ["Si", 0.8333, 0.3333, 0.1128], ["Si", 0.0, 0.6667, 0.1128], ["Si", 0.0, 0.1667, 0.1128], ["C", 0.1667, 0.6667, 0.1269], ["C", 0.3333, 0.0, 0.1269], ["C", 0.1667, 0.1667, 0.1269], ["C", 0.3333, 0.5, 0.1269], ["C", 0.5, 0.8333, 0.1269], ["C", 0.5, 0.3333, 0.1269], ["C", 0.6667, 0.6667, 0.1269], ["C", 0.8333, 0.0, 0.1269], ["C", 0.6667, 0.1667, 0.1269], ["C", 0.8333, 0.5, 0.1269], ["C", 0.0, 0.8333, 0.1269], ["C", 0.0, 0.3333, 0.1269], ["Si", 0.1667, 0.6667, 0.1692], ["Si", 0.3333, 0.0, 0.1692], ["Si", 0.1667, 0.1667, 0.1692], ["Si", 0.3333, 0.5, 0.1692], ["Si", 0.5, 0.8333, 0.1692], ["Si", 0.5, 0.3333, 0.1692], ["Si", 0.6667, 0.6667, 0.1692], ["Si", 0.8333, 0.0, 0.1692], ["Si", 0.6667, 0.1667, 0.1692], ["Si", 0.8333, 0.5, 0.1692], ["Si", 0.0, 0.8333, 0.1692], ["Si", 0.0, 0.3333, 0.1692], ["C", 1.0, 0.5, 0.1832], ["C", 0.1667, 0.8333, 0.1832], ["C", 0.0, 0.0, 0.1832], ["C", 0.1667, 0.3333, 0.1832], ["C", 0.3333, 0.6667, 0.1832], ["C", 0.3333, 0.1667, 0.1832], ["C", 0.5, 0.5, 0.1832], ["C", 0.6667, 0.8333, 0.1832], ["C", 0.5, 1.0, 0.1832], ["C", 0.6667, 0.3333, 0.1832], ["C", 0.8333, 0.6667, 0.1832], ["C", 0.8333, 0.1667, 0.1832], ["Si", 1.0, 0.5, 0.2256], ["Si", 0.1667, 0.8333, 0.2256], ["Si", 0.0, 0.0, 0.2256], ["Si", 0.1667, 0.3333, 0.2256], ["Si", 0.3333, 0.6667, 0.2256], ["Si", 0.3333, 0.1667, 0.2256], ["Si", 0.5, 0.5, 0.2256], ["Si", 0.6667, 0.8333, 0.2256], ["Si", 0.5, 1.0, 0.2256], ["Si", 0.6667, 0.3333, 0.2256], ["Si", 0.8333, 0.6667, 0.2256], ["Si", 0.8333, 0.1667, 0.2256], ["C", 0.1667, 0.6667, 0.2397], ["C", 0.3333, 0.0, 0.2397], ["C", 0.1667, 0.1667, 0.2397], ["C", 0.3333, 0.5, 0.2397], ["C", 0.5, 0.8333, 0.2397], ["C", 0.5, 0.3333, 0.2397], ["C", 0.6667, 0.6667, 0.2397], ["C", 0.8333, 0.0, 0.2397], ["C", 0.6667, 0.1667, 0.2397], ["C", 0.8333, 0.5, 0.2397], ["C", 0.0, 0.8333, 0.2397], ["C", 0.0, 0.3333, 0.2397], ["H", 0.1667, 0.6667, 0.2637], ["H", 0.3333, 0.0, 0.2637], ["H", 0.1667, 0.1667, 0.2637], ["H", 0.3333, 0.5, 0.2637], ["H", 0.5, 0.8333, 0.2637], ["H", 0.5, 0.3333, 0.2637], ["H", 0.6667, 0.6667, 0.2637], ["H", 0.8333, 0.0, 0.2637], ["H", 0.6667, 0.1667, 0.2637], ["H", 0.8333, 0.5, 0.2637], ["H", 0.0, 0.8333, 0.2637], ["H", 0.0, 0.3333, 0.2637], ["O", 0.2914, 0.0405, 0.7485], ["N", 0.5139, 0.3406, 0.805], ["Si", 0.0106, 0.627, 0.8286], ["Zr", 0.3444, 0.3476, 0.684], ["O", 0.5344, 0.3277, 0.6942], ["Si", 0.0587, 0.0721, 0.9278], ["O", 0.3243, 0.6527, 0.9629], ["Zr", 0.4203, 0.8477, 0.8187], ["O", 0.6872, 0.6875, 0.8401], ["O", 0.362, 0.8994, 0.9128], ["O", 0.8339, 0.5294, 0.8228], ["Zr", 0.5151, 0.7025, 0.6792], ["O", 0.0321, 0.9937, 0.7497], ["O", 0.7914, 0.1694, 0.6523], ["O", 0.3817, 0.107, 0.8873], ["O", 0.0134, 0.4949, 0.9632], ["O", 0.0229, 0.996, 0.6499], ["N", 0.4665, 0.9971, 0.6504], ["O", 0.7506, 0.535, 0.9163], ["Zr", 0.7402, 0.5416, 0.8697], ["O", 0.1343, 0.6884, 0.8022], ["N", 0.4932, 0.4808, 0.9609], ["O", 0.2127, 0.3352, 0.849], ["O", 0.0087, 0.4994, 0.6491], ["O", 0.8815, 0.5833, 0.7088], ["Si", 0.0124, 0.8522, 0.6652], ["O", 0.2998, 0.7732, 0.8579], ["Si", 0.9878, 0.3908, 0.7483], ["Si", 0.1992, 0.685, 0.7692], ["Zr", 0.1225, 0.4383, 0.9351], ["O", 0.4859, 0.3324, 0.9206], ["O", 0.5794, 0.798, 0.8945], ["N", 0.8633, 0.6989, 0.6531], ["Si", 0.1562, 0.0205, 0.7256], ["O", 0.1717, 0.1593, 0.8002], ["O", 0.0384, 0.7688, 0.8469], ["O", 0.5212, 0.4452, 0.865], ["Zr", 0.3391, 0.2655, 0.8812], ["Zr", 0.5085, 0.5279, 0.8187], ["O", 0.1726, 0.0871, 0.8571], ["O", 0.7768, 0.2238, 0.8146], ["O", 0.0169, 0.0124, 0.9627], ["Zr", 0.3621, 0.1368, 0.7924], ["O", 0.9638, 0.3477, 0.9059], ["Si", 0.0456, 0.7112, 0.7136], ["Si", 0.6405, 0.4718, 0.945], ["O", 0.797, 0.1337, 0.8695], ["N", 0.333, 0.7012, 0.6542], ["Zr", 0.9659, 0.7383, 0.9294], ["O", 0.9679, 0.2406, 0.7614], ["Si", 0.1139, 0.1661, 0.8341], ["Zr", 0.7449, 0.8562, 0.8696], ["Zr", 0.7063, 0.3349, 0.7926], ["O", 0.1467, 0.5185, 0.761], ["Zr", 0.5809, 0.7461, 0.7483], ["Zr", 0.7012, 0.5315, 0.6845], ["Si", 0.7947, 0.2494, 0.894], ["O", 0.8746, 0.1785, 0.9643], ["Zr", 0.4631, 0.9865, 0.7375], ["N", 0.3847, 0.8016, 0.7718], ["Si", 0.3447, 0.3122, 0.9469], ["O", 0.1685, 0.699, 0.6928], ["O", 0.3564, 0.9585, 0.6988], ["N", 0.6829, 0.1267, 0.9211], ["O", 0.5059, 0.8236, 0.7152], ["O", 0.7382, 0.9144, 0.7673], ["O", 0.1154, 0.8015, 0.9631], ["N", 0.6634, 0.8853, 0.9579], ["N", 0.2028, 0.2466, 0.9185], ["O", 0.469, 0.9764, 0.9636], ["O", 0.0763, 0.6996, 0.9015], ["Si", 0.7709, 0.0499, 0.9402], ["O", 0.6603, 0.8402, 0.6503], ["O", 0.6896, 0.3638, 0.6499], ["O", 0.5445, 0.1397, 0.7738], ["O", 0.0451, 0.5143, 0.847], ["O", 0.3539, 0.9941, 0.8225], ["O", 0.3342, 0.5129, 0.7018], ["O", 0.522, 0.5907, 0.7775], ["O", 0.0016, 0.3942, 0.7125], ["O", 0.8573, 0.4139, 0.7613], ["O", 0.6574, 0.3412, 0.9627], ["O", 0.1109, 0.7364, 0.7472], ["O", 0.6439, 0.127, 0.7169], ["Zr", 0.4747, 0.1146, 0.9301], ["Zr", 0.4563, 0.797, 0.9304], ["N", 0.5197, 0.5237, 0.655], ["O", 0.2804, 0.5735, 0.9061], ["O", 0.7951, 0.6319, 0.9641], ["O", 0.6368, 0.944, 0.8311], ["O", 0.7399, 0.3492, 0.8775], ["Zr", 0.2069, 0.8889, 0.8768], ["Si", 0.3122, 0.848, 0.6697], ["Si", 0.787, 0.1051, 0.834], ["O", 0.2007, 0.3438, 0.9666], ["O", 0.6413, 0.663, 0.7111], ["O", 0.8945, 0.0414, 0.9168], ["N", 0.1871, 0.3441, 0.6541], ["N", 0.3388, 0.1626, 0.9623], ["Zr", 0.9427, 0.0635, 0.7771], ["O", 0.3839, 0.6252, 0.8286], ["O", 0.0883, 0.9507, 0.9119], ["O", 0.2156, 0.1669, 0.7068], ["Zr", 0.1411, 0.4891, 0.6793], ["Zr", 0.622, 0.1707, 0.6758], ["Zr", 0.2325, 0.5542, 0.8614], ["N", 0.9297, 0.0775, 0.8275], ["N", 0.0599, 0.8715, 0.7018], ["O", 0.1685, 0.8526, 0.6488], ["O", 0.8339, 0.7563, 0.8892]]}, "structure_after_r2scan": {"lattice_angstrom": [[9.228, 5.328, 0.0], [-9.228, 5.328, 0.0], [0.0, 0.0, 44.639]], "sites_fractional": [["Si", 0.0012, 0.4994, 0.6136], ["Si", 0.1659, 0.8343, 0.6106], ["Si", 0.0028, 0.0008, 0.6139], ["Si", 0.1706, 0.3372, 0.6164], ["Si", 0.3363, 0.674, 0.6153], ["Si", 0.3353, 0.1684, 0.6057], ["Si", 0.5044, 0.5081, 0.6168], ["Si", 0.6683, 0.8362, 0.6144], ["Si", 0.4985, 0.0004, 0.6132], ["Si", 0.6745, 0.3402, 0.6136], ["Si", 0.8382, 0.672, 0.615], ["Si", 0.8279, 0.1683, 0.6168], ["C", 0.1683, 0.6689, 0.5996], ["C", 0.3326, 0.0006, 0.598], ["C", 0.1677, 0.1692, 0.6001], ["C", 0.3363, 0.505, 0.6014], ["C", 0.5023, 0.8363, 0.5994], ["C", 0.5031, 0.3381, 0.6011], ["C", 0.6699, 0.6696, 0.6004], ["C", 0.8364, 0.0042, 0.6017], ["C", 0.6652, 0.1693, 0.5998], ["C", 0.8371, 0.5051, 0.5996], ["C", 0.0016, 0.8363, 0.5986], ["C", 0.9999, 0.331, 0.6009], ["Si", 0.1668, 0.6662, 0.5574], ["Si", 0.3332, 0.9995, 0.5559], ["Si", 0.1659, 0.167, 0.5569], ["Si", 0.3341, 0.502, 0.5587], ["Si", 0.5006, 0.8333, 0.5577], ["Si", 0.5009, 0.3349, 0.5571], ["Si", 0.6668, 0.6671, 0.5582], ["Si", 0.8337, 0.0008, 0.5585], ["Si", 0.6671, 0.1671, 0.5578], ["Si", 0.8343, 0.5009, 0.5577], ["Si", 0.9991, 0.8329, 0.557], ["Si", 0.9997, 0.3324, 0.5585], ["C", 0.1667, 0.5, 0.5435], ["C", 0.3333, 0.8333, 0.5435], ["C", 0.1667, 1.0, 0.5435], ["C", 0.3333, 0.3333, 0.5435], ["C", 0.5, 0.6667, 0.5435], ["C", 0.5, 0.1667, 0.5435], ["C", 0.6667, 0.5, 0.5435], ["C", 0.8333, 0.8333, 0.5435], ["C", 0.6667, 1.0, 0.5435], ["C", 0.8333, 0.3333, 0.5435], ["C", 0.0, 0.6667, 0.5435], ["C", 0.0, 0.1667, 0.5435], ["Si", 0.1667, 0.5, 0.5011], ["Si", 0.3333, 0.8333, 0.5011], ["Si", 0.1667, 1.0, 0.5011], ["Si", 0.3333, 0.3333, 0.5011], ["Si", 0.5, 0.6667, 0.5011], ["Si", 0.5, 0.1667, 0.5011], ["Si", 0.6667, 0.5, 0.5011], ["Si", 0.8333, 0.8333, 0.5011], ["Si", 0.6667, 1.0, 0.5011], ["Si", 0.8333, 0.3333, 0.5011], ["Si", 0.0, 0.6667, 0.5011], ["Si", 0.0, 0.1667, 0.5011], ["C", 0.1667, 0.6667, 0.487], ["C", 0.3333, 0.0, 0.487], ["C", 0.1667, 0.1667, 0.487], ["C", 0.3333, 0.5, 0.487], ["C", 0.5, 0.8333, 0.487], ["C", 0.5, 0.3333, 0.487], ["C", 0.6667, 0.6667, 0.487], ["C", 0.8333, 0.0, 0.487], ["C", 0.6667, 0.1667, 0.487], ["C", 0.8333, 0.5, 0.487], ["C", 0.0, 0.8333, 0.487], ["C", 0.0, 0.3333, 0.487], ["Si", 0.1667, 0.6667, 0.4447], ["Si", 0.3333, 0.0, 0.4447], ["Si", 0.1667, 0.1667, 0.4447], ["Si", 0.3333, 0.5, 0.4447], ["Si", 0.5, 0.8333, 0.4447], ["Si", 0.5, 0.3333, 0.4447], ["Si", 0.6667, 0.6667, 0.4447], ["Si", 0.8333, 0.0, 0.4447], ["Si", 0.6667, 0.1667, 0.4447], ["Si", 0.8333, 0.5, 0.4447], ["Si", 0.0, 0.8333, 0.4447], ["Si", 0.0, 0.3333, 0.4447], ["C", 1.0, 0.5, 0.4307], ["C", 0.1667, 0.8333, 0.4307], ["C", 0.0, 0.0, 0.4307], ["C", 0.1667, 0.3333, 0.4307], ["C", 0.3333, 0.6667, 0.4307], ["C", 0.3333, 0.1667, 0.4307], ["C", 0.5, 0.5, 0.4307], ["C", 0.6667, 0.8333, 0.4307], ["C", 0.5, 1.0, 0.4307], ["C", 0.6667, 0.3333, 0.4307], ["C", 0.8333, 0.6667, 0.4307], ["C", 0.8333, 0.1667, 0.4307], ["Si", 1.0, 0.5, 0.3883], ["Si", 0.1667, 0.8333, 0.3883], ["Si", 0.0, 0.0, 0.3883], ["Si", 0.1667, 0.3333, 0.3883], ["Si", 0.3333, 0.6667, 0.3883], ["Si", 0.3333, 0.1667, 0.3883], ["Si", 0.5, 0.5, 0.3883], ["Si", 0.6667, 0.8333, 0.3883], ["Si", 0.5, 1.0, 0.3883], ["Si", 0.6667, 0.3333, 0.3883], ["Si", 0.8333, 0.6667, 0.3883], ["Si", 0.8333, 0.1667, 0.3883], ["C", 0.1667, 0.6667, 0.3742], ["C", 0.3333, 0.0, 0.3742], ["C", 0.1667, 0.1667, 0.3742], ["C", 0.3333, 0.5, 0.3742], ["C", 0.5, 0.8333, 0.3742], ["C", 0.5, 0.3333, 0.3742], ["C", 0.6667, 0.6667, 0.3742], ["C", 0.8333, 0.0, 0.3742], ["C", 0.6667, 0.1667, 0.3742], ["C", 0.8333, 0.5, 0.3742], ["C", 0.0, 0.8333, 0.3742], ["C", 0.0, 0.3333, 0.3742], ["H", 0.1667, 0.6667, 0.3502], ["H", 0.3333, 0.0, 0.3502], ["H", 0.1667, 0.1667, 0.3502], ["H", 0.3333, 0.5, 0.3502], ["H", 0.5, 0.8333, 0.3502], ["H", 0.5, 0.3333, 0.3502], ["H", 0.6667, 0.6667, 0.3502], ["H", 0.8333, 0.0, 0.3502], ["H", 0.6667, 0.1667, 0.3502], ["H", 0.8333, 0.5, 0.3502], ["H", 0.0, 0.8333, 0.3502], ["H", 0.0, 0.3333, 0.3502], ["Si", 0.9998, 0.4988, 0.0003], ["Si", 0.1566, 0.8253, 0.9993], ["Si", 0.0027, 0.0006, 0.9998], ["Si", 0.1699, 0.3315, 0.0024], ["Si", 0.3295, 0.6622, 0.0002], ["Si", 0.3335, 0.1594, 0.0003], ["Si", 0.4968, 0.496, 0.9995], ["Si", 0.6659, 0.8413, 0.9964], ["Si", 0.492, 0.9913, 0.0002], ["Si", 0.6638, 0.33, 0.0006], ["Si", 0.824, 0.6599, 0.0011], ["Si", 0.839, 0.1666, 0.0007], ["C", 0.1649, 0.6643, 0.0142], ["C", 0.3272, 0.9919, 0.0142], ["C", 0.1676, 0.164, 0.0146], ["C", 0.3339, 0.4991, 0.0147], ["C", 0.4974, 0.8291, 0.0136], ["C", 0.4992, 0.3309, 0.0149], ["C", 0.6614, 0.6683, 0.0125], ["C", 0.8343, 0.9985, 0.0136], ["C", 0.6653, 0.1624, 0.0125], ["C", 0.8317, 0.4965, 0.0142], ["C", 0.993, 0.8295, 0.0138], ["C", 0.0018, 0.3335, 0.0145], ["Si", 0.1666, 0.6666, 0.0563], ["Si", 0.3318, 0.9981, 0.0563], ["Si", 0.1668, 0.166, 0.0566], ["Si", 0.3341, 0.5002, 0.0567], ["Si", 0.4996, 0.8321, 0.056], ["Si", 0.4998, 0.3331, 0.0565], ["Si", 0.6652, 0.6676, 0.0556], ["Si", 0.8331, 0.9987, 0.056], ["Si", 0.6661, 0.1658, 0.0559], ["Si", 0.8332, 0.4994, 0.0565], ["Si", 0.9985, 0.8328, 0.0562], ["Si", 0.0004, 0.3335, 0.0567], ["C", 0.1667, 0.5, 0.0704], ["C", 0.3333, 0.8333, 0.0704], ["C", 0.1667, 1.0, 0.0704], ["C", 0.3333, 0.3333, 0.0704], ["C", 0.5, 0.6667, 0.0704], ["C", 0.5, 0.1667, 0.0704], ["C", 0.6667, 0.5, 0.0704], ["C", 0.8333, 0.8333, 0.0704], ["C", 0.6667, 1.0, 0.0704], ["C", 0.8333, 0.3333, 0.0704], ["C", 0.0, 0.6667, 0.0704], ["C", 0.0, 0.1667, 0.0704], ["Si", 0.1667, 0.5, 0.1128], ["Si", 0.3333, 0.8333, 0.1128], ["Si", 0.1667, 1.0, 0.1128], ["Si", 0.3333, 0.3333, 0.1128], ["Si", 0.5, 0.6667, 0.1128], ["Si", 0.5, 0.1667, 0.1128], ["Si", 0.6667, 0.5, 0.1128], ["Si", 0.8333, 0.8333, 0.1128], ["Si", 0.6667, 1.0, 0.1128], ["Si", 0.8333, 0.3333, 0.1128], ["Si", 0.0, 0.6667, 0.1128], ["Si", 0.0, 0.1667, 0.1128], ["C", 0.1667, 0.6667, 0.1269], ["C", 0.3333, 0.0, 0.1269], ["C", 0.1667, 0.1667, 0.1269], ["C", 0.3333, 0.5, 0.1269], ["C", 0.5, 0.8333, 0.1269], ["C", 0.5, 0.3333, 0.1269], ["C", 0.6667, 0.6667, 0.1269], ["C", 0.8333, 0.0, 0.1269], ["C", 0.6667, 0.1667, 0.1269], ["C", 0.8333, 0.5, 0.1269], ["C", 0.0, 0.8333, 0.1269], ["C", 0.0, 0.3333, 0.1269], ["Si", 0.1667, 0.6667, 0.1692], ["Si", 0.3333, 0.0, 0.1692], ["Si", 0.1667, 0.1667, 0.1692], ["Si", 0.3333, 0.5, 0.1692], ["Si", 0.5, 0.8333, 0.1692], ["Si", 0.5, 0.3333, 0.1692], ["Si", 0.6667, 0.6667, 0.1692], ["Si", 0.8333, 0.0, 0.1692], ["Si", 0.6667, 0.1667, 0.1692], ["Si", 0.8333, 0.5, 0.1692], ["Si", 0.0, 0.8333, 0.1692], ["Si", 0.0, 0.3333, 0.1692], ["C", 1.0, 0.5, 0.1832], ["C", 0.1667, 0.8333, 0.1832], ["C", 0.0, 0.0, 0.1832], ["C", 0.1667, 0.3333, 0.1832], ["C", 0.3333, 0.6667, 0.1832], ["C", 0.3333, 0.1667, 0.1832], ["C", 0.5, 0.5, 0.1832], ["C", 0.6667, 0.8333, 0.1832], ["C", 0.5, 1.0, 0.1832], ["C", 0.6667, 0.3333, 0.1832], ["C", 0.8333, 0.6667, 0.1832], ["C", 0.8333, 0.1667, 0.1832], ["Si", 1.0, 0.5, 0.2256], ["Si", 0.1667, 0.8333, 0.2256], ["Si", 0.0, 0.0, 0.2256], ["Si", 0.1667, 0.3333, 0.2256], ["Si", 0.3333, 0.6667, 0.2256], ["Si", 0.3333, 0.1667, 0.2256], ["Si", 0.5, 0.5, 0.2256], ["Si", 0.6667, 0.8333, 0.2256], ["Si", 0.5, 1.0, 0.2256], ["Si", 0.6667, 0.3333, 0.2256], ["Si", 0.8333, 0.6667, 0.2256], ["Si", 0.8333, 0.1667, 0.2256], ["C", 0.1667, 0.6667, 0.2397], ["C", 0.3333, 0.0, 0.2397], ["C", 0.1667, 0.1667, 0.2397], ["C", 0.3333, 0.5, 0.2397], ["C", 0.5, 0.8333, 0.2397], ["C", 0.5, 0.3333, 0.2397], ["C", 0.6667, 0.6667, 0.2397], ["C", 0.8333, 0.0, 0.2397], ["C", 0.6667, 0.1667, 0.2397], ["C", 0.8333, 0.5, 0.2397], ["C", 0.0, 0.8333, 0.2397], ["C", 0.0, 0.3333, 0.2397], ["H", 0.1667, 0.6667, 0.2637], ["H", 0.3333, 0.0, 0.2637], ["H", 0.1667, 0.1667, 0.2637], ["H", 0.3333, 0.5, 0.2637], ["H", 0.5, 0.8333, 0.2637], ["H", 0.5, 0.3333, 0.2637], ["H", 0.6667, 0.6667, 0.2637], ["H", 0.8333, 0.0, 0.2637], ["H", 0.6667, 0.1667, 0.2637], ["H", 0.8333, 0.5, 0.2637], ["H", 0.0, 0.8333, 0.2637], ["H", 0.0, 0.3333, 0.2637], ["O", 0.2922, 0.0242, 0.7485], ["N", 0.5079, 0.3151, 0.8061], ["Si", 0.0044, 0.5943, 0.8287], ["Zr", 0.343, 0.3375, 0.6841], ["O", 0.5335, 0.318, 0.6945], ["Si", 0.0622, 0.0623, 0.9279], ["O", 0.3206, 0.6476, 0.9631], ["Zr", 0.4186, 0.8256, 0.8203], ["O", 0.6981, 0.6758, 0.8409], ["O", 0.3618, 0.8844, 0.9132], ["O", 0.8291, 0.501, 0.8214], ["Zr", 0.5154, 0.6929, 0.6793], ["O", 0.0348, 0.9798, 0.7499], ["O", 0.7903, 0.1625, 0.6524], ["O", 0.3832, 0.0888, 0.8878], ["O", 0.0066, 0.4959, 0.9634], ["O", 0.0243, 0.9886, 0.6503], ["N", 0.4639, 0.9903, 0.6506], ["O", 0.7539, 0.5236, 0.9168], ["Zr", 0.7583, 0.5399, 0.8701], ["O", 0.1275, 0.6771, 0.8029], ["N", 0.492, 0.4727, 0.9602], ["O", 0.2089, 0.3071, 0.8501], ["O", 0.008, 0.4917, 0.6494], ["O", 0.8805, 0.5699, 0.7088], ["Si", 0.0119, 0.8436, 0.6656], ["O", 0.2897, 0.7442, 0.8582], ["Si", 0.9885, 0.3724, 0.7492], ["Si", 0.1955, 0.6685, 0.7704], ["Zr", 0.1233, 0.446, 0.9363], ["O", 0.4895, 0.3233, 0.9203], ["O", 0.5821, 0.7866, 0.8946], ["N", 0.8629, 0.6913, 0.6532], ["Si", 0.1592, 0.0079, 0.7258], ["O", 0.1665, 0.1324, 0.8013], ["O", 0.0128, 0.7156, 0.8517], ["O", 0.5318, 0.4304, 0.8647], ["Zr", 0.346, 0.2489, 0.88], ["Zr", 0.5187, 0.5128, 0.8197], ["O", 0.1718, 0.0596, 0.8576], ["O", 0.7777, 0.1997, 0.8133], ["O", 0.0187, 0.0089, 0.9629], ["Zr", 0.358, 0.1123, 0.7938], ["O", 0.9706, 0.3382, 0.9061], ["Si", 0.045, 0.6978, 0.7137], ["Si", 0.6412, 0.4643, 0.9448], ["O", 0.802, 0.1245, 0.8695], ["N", 0.3338, 0.6929, 0.6544], ["Zr", 0.9666, 0.7269, 0.9311], ["O", 0.9711, 0.2221, 0.7616], ["Si", 0.1101, 0.1382, 0.8354], ["Zr", 0.75, 0.8446, 0.8703], ["Zr", 0.7036, 0.312, 0.7927], ["O", 0.1424, 0.5003, 0.7635], ["Zr", 0.5855, 0.7269, 0.7488], ["Zr", 0.7024, 0.52, 0.684], ["Si", 0.8015, 0.241, 0.8939], ["O", 0.8704, 0.1713, 0.9645], ["Zr", 0.463, 0.9686, 0.7381], ["N", 0.3802, 0.7826, 0.7734], ["Si", 0.3488, 0.3026, 0.9454], ["O", 0.167, 0.6867, 0.6927], ["O", 0.3566, 0.9414, 0.6995], ["N", 0.6856, 0.1177, 0.9205], ["O", 0.5076, 0.8077, 0.7167], ["O", 0.7394, 0.8954, 0.7681], ["O", 0.1186, 0.8008, 0.9639], ["N", 0.6637, 0.8782, 0.9579], ["N", 0.2105, 0.2309, 0.9176], ["O", 0.4715, 0.9724, 0.9638], ["O", 0.0803, 0.6822, 0.9049], ["Si", 0.7732, 0.0422, 0.9402], ["O", 0.6583, 0.8318, 0.6507], ["O", 0.6875, 0.3546, 0.6501], ["O", 0.5398, 0.1161, 0.7748], ["O", 0.0464, 0.4807, 0.844], ["O", 0.3555, 0.973, 0.8247], ["O", 0.3328, 0.5008, 0.7021], ["O", 0.534, 0.5742, 0.7781], ["O", 0.0071, 0.3822, 0.7133], ["O", 0.8542, 0.3906, 0.7612], ["O", 0.659, 0.3363, 0.9631], ["O", 0.1091, 0.7178, 0.7473], ["O", 0.6413, 0.1137, 0.7171], ["Zr", 0.4775, 0.1052, 0.9305], ["Zr", 0.4593, 0.7842, 0.9302], ["N", 0.5176, 0.5139, 0.6552], ["O", 0.2847, 0.5645, 0.9064], ["O", 0.7926, 0.6274, 0.9644], ["O", 0.6354, 0.9251, 0.8329], ["O", 0.753, 0.3448, 0.8774], ["Zr", 0.2075, 0.8659, 0.8787], ["Si", 0.3114, 0.8378, 0.6696], ["Si", 0.7863, 0.0855, 0.8345], ["O", 0.1921, 0.3396, 0.9653], ["O", 0.6419, 0.6487, 0.7108], ["O", 0.8972, 0.0328, 0.9171], ["N", 0.1867, 0.3353, 0.6542], ["N", 0.3417, 0.1567, 0.9625], ["Zr", 0.9444, 0.0451, 0.778], ["O", 0.3877, 0.6008, 0.8304], ["O", 0.0883, 0.9362, 0.9129], ["O", 0.2188, 0.1542, 0.7068], ["Zr", 0.1397, 0.4788, 0.6792], ["Zr", 0.6205, 0.1597, 0.6761], ["Zr", 0.2301, 0.5252, 0.8619], ["N", 0.9259, 0.051, 0.829], ["N", 0.0599, 0.859, 0.7021], ["O", 0.1687, 0.8451, 0.649], ["O", 0.8381, 0.7481, 0.8911]]}, "definitions": "The barrier for holes is the channel's valence edge less the insulator's, and that for electrons is the insulator's conduction edge less the channel's. By our own rule, the glass's valence edge passes over one filled level for every 20 anions, which in oxides usually puts it 0.2 to 0.7 eV under the highest, and with nitrogen can put it further. Its conduction edge passes over up to as many empty levels that are spread over fewer than ten atoms.", "run_times": ["r²SCAN and HSE06 on the channel's crystal (8 atoms): 8 s on 16 vCPUs (Intel Xeon).", "melt, quench and vibrations of the glass with PET-MAD, 6 runs (107 atoms): 1,816 to 1,917 s each on 4 vCPUs (AMD EPYC).", "r²SCAN relaxation of the glass in the DFT code, 6 runs (107 atoms): 194 to 818 s each on 16 vCPUs (Intel Xeon).", "levels of the glass in the DFT code, once with HSE06 and twice with dielectric-dependent PBE0, 6 runs (107 atoms): 293 to 1,226 s each on 16 vCPUs (Intel Xeon).", "melt and quench of the insulator on the channel with PET-MAD, 10 runs (278 atoms): 1,260 to 1,897 s each on 16 vCPUs (AMD EPYC).", "r²SCAN relaxation of the stack in the DFT code, 10 runs (374 atoms): 201 to 649 s each on 16 vCPUs (Intel Xeon)."]}